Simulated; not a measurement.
{"formula": "Co2Ge3", "space_group": "C2/c", "property": "electric field gradients and quadrupole couplings", "method": {"name": "r²SCAN", "program": "dft", "known_error": "In our tests on 74 crystals, none a known magnet or with a U, 83 quadrupole couplings lay typically 10% from the measured ones, but small ones can be far off, and in four salts with nearly degenerate d orbitals Fe's Mössbauer splittings were mostly 1.6 to 3 times too large."}, "notes": ["The gradients are for atoms at rest. Vzz is the tensor's principal value of largest size. A coupling is the size of eQVzz/h, for the isotope's tabulated quadrupole moment Q (Stone, IAEA, INDC(NDS)-0833, 2021). A site's number counts its element's sites in the structure's order.", "The gradients are those of the magnetic state, whose order, uneven filling of the orbitals or slight distortion can give a site a gradient or an asymmetry that the structure's symmetry forbids. Where it makes a site's atoms differ, the largest is given. An NQR line leaves out the hyperfine field of that order, which would split it.", "The remaining notes are on the crystal's structure and ground state.", "r²SCAN puts the magnetic metals Cr, Fe and Co too low in energy beside many of their compounds, so one that has been made can seem unstable, most of all where that element is among its competing phases."], "caution": "Some of these results are doubtful; see the notes after them.", "values": {"sites": {"Co": {"Vzz_1e21_V_per_m2": -2.87, "asymmetry": 0.89, "Vzz_axis": "at 55° to its shortest bond (to Ge)", "isotope": "59Co", "quadrupole_coupling_size_MHz": 29.1, "highest_NQR_line_MHz": 5.71}, "Ge1": {"Vzz_1e21_V_per_m2": -20.3, "asymmetry": 0.96, "isotope": "73Ge", "quadrupole_coupling_size_MHz": 96.0, "highest_NQR_line_MHz": 14.8}, "Ge2": {"Vzz_1e21_V_per_m2": 19.1, "asymmetry": 0.82, "isotope": "73Ge", "quadrupole_coupling_size_MHz": 90.4, "highest_NQR_line_MHz": 14.2}}}, "structure": {"cell": {"a": 10.646, "b": 5.029, "c": 6.586, "beta": 123.82}, "sites": [["Co", "8f", 0.0666, 0.2391, 0.4964], ["Ge", "4e", 0, 0.6183, 0.25], ["Ge", "8f", 0.1856, 0.1031, 0.2807]], "relaxed_in": "r²SCAN", "starting_structure": "a calculated one from the Alexandria database"}, "ground_state": {"method": "r²SCAN", "program": "dft", "energy_above_hull_meV_per_atom": 99, "magnetic_order": "ferromagnetic", "kind_of_order_is_decided_in_this_method": false}, "notes_on_the_results": {"notes": ["By Löwdin's projections, Co's d orbitals hold 8.02 electrons, and dxy + dx²−y² − (dxz + dyz)/2 − dz² is −0.05, with z along the axis of Vzz. These counts move charge from anions to cations, so they compare only between sites with like neighbours, and to about 0.03 electron. A positive imbalance makes Vzz more positive, but uneven p orbitals, which aren't counted, often outweigh it.", "At Ge1 and Ge2, a coarser mesh of k-points may change the gradient by up to a quarter, or by 0.04 × 10²¹ V/m² where it is small.", "Where the asymmetry is near 1, Vzz's sign and axis say little.", "The remaining notes are on the crystal's structure and ground state.", "The magnetic order is undecided, since the lowest states are too close to rank with confidence. DFT often gives a metal weak moments that the real one lacks, so this one's may not be real."]}, "run_times": {"this_property": ["r²SCAN single point with electric field gradients, 2 runs (10 atoms, spin-polarised): 1.7 min (1,350 k-points) and 3.2 min (2,816 k-points) on 16 vCPUs (AMD EPYC).", "r²SCAN single point (10 atoms, 600 k-points, spin-polarised): 70 s on 16 vCPUs (AMD EPYC).", "Together these used 98 vCPU-minutes."]}}